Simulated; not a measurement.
{"formula": "Sc2IrPtIn4", "space_group": "Amm2", "property": "optical response and colour of a metal", "method": {"name": "r²SCAN", "program": "dft", "known_error": "In our tests on 21 metals, its reflectance near 633 nm missed the measured one by 4 percentage points in the median, but by 19 to 28 in copper, TiN and AuAl₂, and in an earlier test by 38 in VN."}, "notes": ["The spectrum is that of independent particles, without local fields or spin–orbit coupling. The free electrons' damping isn't calculated, but taken as 0.1 eV. The transitions between bands are smeared by 0.1 eV, and their lifetimes, which would smooth peaks and dips, are left out.", "A reflectance is a flat surface's at normal incidence, and the colour is that of its mirror reflection in daylight. They and ε are means over polarisations. The film is free-standing and has that mean ε, and the sunlight is AM1.5G. The sphere is far smaller than the wavelength, and a value for a range is a mean over photon energy.", "The lowest plasmon is taken as the first energy at which ε₁ rises through zero with an ε₂ under 2, or under 5 if that zero is sharp. The strongest peak of energy loss can lie far higher. Over 8 eV ε₁ often grazes zero, so the plasmon can be many eV wide, and another zero could have counted. Its energy hasn't been tested against measurement."], "caution": "The crystal's structure or ground state is in some doubt; see the notes after the results.", "structure": {"cell": {"a": 8.518, "b": 3.775, "c": 10.22}, "sites": [["Sc", "2a", 0, 0, 0], ["Sc", "2b", 0.5, 0, 0.1347], ["Ir", "2a", 0, 0, 0.3117], ["Pt", "2b", 0.5, 0, 0.8334], ["In", "4c", 0.2026, 0, 0.7098], ["In", "4c", 0.2939, 0, 0.4348]], "relaxed_in": "r²SCAN", "starting_structure": "a calculated one from the Open Quantum Materials Database"}, "values": {"unscreened_plasma_energy_of_free_electrons_eV": 3.81, "least_unscreened_plasma_energy_over_polarisations_eV": 3.43, "polarisation_of_plasmon_and_onset": "along b", "lowest_plasmon_eV": 13.23, "interband_onset_eV": null, "reflectance_percent": {"450 nm": 53, "550 nm": 55, "633 nm": 57, "650 nm": 57}, "permittivity_at_633_nm": {"ε1": 1.2, "ε2": 25}, "interband_ε2": {"0.5 eV": 42, "0.75 eV": 30, "1 eV": 25, "1.25 eV": 21, "1.5 eV": 24, "2 eV": 24, "3 eV": 16, "5 eV": 9.2}, "colour_CIELAB": {"L*": 79, "a*": 1, "b*": 2, "C*": 2}, "sunlight_absorbed_by_an_opaque_piece_percent": 44, "daylight_through_a_10_nm_film_percent": 20, "width_of_hyperbolic_range_eV": 0.0, "absorption_of_a_small_sphere_in_water_um2_per_um3": {"400 to 700 nm": 13, "700 to 1350 nm": 4.9}, "mean_interband_ε2_from_800_to_2500_nm": 27}, "ground_state": {"method": "r²SCAN", "program": "dft", "energy_above_hull_meV_per_atom": 38, "magnetic_order": "none"}, "notes_on_the_results": {"notes": ["The free electrons' plasma energy is 3.81 eV (3.4 along a, 4.2 along b and 3.8 along c). The plasmon is given for light polarised along b, where the crystal conducts best. That polarisation's ε₁ first rises through zero at 1.00 eV, but with an ε₂ of 21 that is too damped to count as a plasmon. The lowest zero that is sharp, or has little loss, is the plasmon at 13.23 eV.", "Up to 8 eV, the mean ε₂ of the transitions between bands has a local peak of 29 at 1.8 eV. For light polarised along b, the ε₂ of the transitions between bands is already over 1 at 0.3 eV, the lowest energy that is looked at, so no onset is given. A clear window, in which it stays under 1 just above the plasmon, is looked for only where the plasmon lies under 5 eV.", "At 633 nm, by axis, ε is 0.79 + 25i along a, 4.7 + 24i along b and −1.9 + 26i along c. Depending on the polarisation, it reflects 56% along a, 54% along b and 59% along c, a contrast of 5 points.", "The absorption of a small sphere of it in water has no strong, clear peak between 0.5 and 5 eV, but rises to 58 μm² per μm³ by 5 eV. The sphere's plasmon needs ε₁ near −3.5 and a small ε₂.", "From 3.48 eV to 4.20 eV, ε₁ is negative for one polarisation and positive for another, and that is the widest of several such stretches. But to count as hyperbolic it has to be larger in size than ε₂ in both, and no such range is 0.05 eV wide. Within that stretch it comes nearest at 3.68 eV, where ε is −5.7 + 13i along a, −2.0 + 12i along b and 1.1 + 11i along c.", "The remaining notes are on the crystal's structure and ground state.", "The crystal's relaxation moved far from the starting structure."]}, "run_times": {"this_property": ["r²SCAN single point with independent-particle optics (8 atoms, 432 k-points, 216-point k-mesh for the optics, 124 bands, k·p interpolation between the k-points): 1.9 min on 4 vCPUs (AMD EPYC)."]}}